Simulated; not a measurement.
{"material": "amorphous Al₅₈Sc₂₂Si₂₀ oxide", "nominal_atomic_percent": {"Al": 22.31, "O": 61.54, "Sc": 8.46, "Si": 7.69}, "how_its_cells_were_made": "The learned potential PET-MAD-S 1.6 cooled 6 melts of about 100 atoms (starting temperature 3100 to 3900 K) at 69 to 85 K/ps, with its pressure corrected to DFT's, to 45% of their starting temperature, and then to 300 K in a few ps. VASP, in r²SCAN+rVV10 without spin, then relaxed each glass's atoms and volume at 0 K. Springs kept the hot anions from pairing. So fast a quench leaves more disorder than a real glass has, and the composition may really crystallise or unmix.", "cell": "Number 5 of 6. One cell's values scatter about the glass's.", "atoms_in_the_cell": {"Al": 22, "O": 61, "Sc": 8, "Si": 8}, "structure": {"method": "A learned potential's quench, last relaxed in r²SCAN+rVV10 by our DFT code.", "cubic_cell_side_angstrom": 10.387, "positions_angstrom": {"Al": [[4.89, 4.91, 6.66], [4.28, 9.47, 7.28], [9.93, 6.19, 0.77], [9.62, 2.52, 1.91], [7.77, 0.04, 2.05], [8.61, 8.84, 0.14], [8.48, 7.93, 3.14], [1.67, 4.8, 7.09], [1.45, 0.08, 8.34], [0.24, 6.37, 4.98], [8.42, 1.26, 4.58], [8.05, 5.29, 3.44], [4.43, 0.82, 9.85], [5.48, 9.39, 3.13], [4.88, 1.67, 2.37], [4.97, 6.25, 3.52], [8.61, 4.04, 5.88], [9.94, 8.95, 5.85], [1.32, 8.7, 0.02], [7.63, 1.36, 9.32], [3.12, 7.83, 1.7], [3.69, 6.24, 9.45]], "O": [[3.29, 8.13, 6.81], [5.96, 9.04, 7.16], [9.39, 5.16, 4.74], [1.16, 0.14, 10.1], [3.41, 6.27, 2.54], [6.78, 1.34, 5.08], [2.49, 1.99, 4.95], [1.75, 8.87, 1.84], [0.26, 3.16, 0.68], [0.61, 7.42, 6.45], [3.72, 1.27, 1.07], [5.3, 7.11, 9.77], [8.24, 3.92, 2.11], [2.8, 7.54, 0.01], [1.54, 5.24, 5.32], [7.5, 6.79, 4.2], [0.27, 4.14, 7.83], [7.25, 9.27, 3.57], [3.42, 2.43, 9.29], [4.87, 2.72, 3.9], [8.19, 0.25, 0.24], [4.51, 5.27, 4.9], [4.06, 0.36, 6.07], [10.11, 7.87, 0.09], [8.2, 4.62, 7.52], [5.9, 1.83, 9.37], [8.47, 1.5, 2.82], [2.28, 6.16, 8.12], [10.04, 7.91, 4.25], [5.67, 3.06, 1.45], [8.69, 2.74, 9.24], [6.16, 6.22, 6.8], [8.92, 6.42, 2.21], [5.44, 3.17, 6.48], [7.89, 0.36, 7.92], [8.28, 8.56, 6.4], [2.56, 3.76, 2.52], [9.21, 5.4, 9.75], [3.41, 4.93, 0.28], [3.43, 0.06, 8.47], [9.62, 0.0, 4.75], [1.46, 8.64, 8.6], [0.27, 10.07, 7.02], [5.4, 9.72, 9.87], [4.75, 8.46, 1.69], [3.17, 4.0, 6.73], [6.67, 4.76, 10.33], [1.79, 10.0, 4.7], [7.14, 8.24, 0.98], [9.35, 2.47, 5.53], [5.02, 7.92, 4.14], [1.6, 1.67, 7.5], [0.62, 1.37, 2.42], [6.24, 5.4, 2.55], [6.07, 0.41, 2.08], [9.19, 9.24, 2.04], [7.21, 3.94, 4.73], [4.79, 5.07, 8.48], [7.83, 8.2, 8.92], [4.12, 0.2, 3.49], [1.12, 5.8, 1.43]], "Sc": [[0.62, 1.28, 5.83], [6.51, 7.74, 5.55], [6.88, 6.06, 8.71], [3.52, 2.08, 7.32], [1.73, 1.87, 0.74], [3.03, 3.91, 4.49], [4.93, 3.57, 9.9], [0.49, 9.87, 3.05]], "Si": [[3.15, 0.49, 4.73], [7.51, 9.24, 7.69], [2.52, 5.09, 1.64], [5.68, 8.41, 0.3], [9.29, 4.13, 8.72], [6.75, 4.26, 1.47], [1.91, 7.63, 7.45], [6.06, 2.77, 5.03]]}}, "density": {"method": "The volume that VASP's r²SCAN+rVV10 gave after the learned potential's quench.", "known_error": "It was 4% from the measured density (root mean square) in 45 oxide glasses and dense films.", "g_per_cm3": 3.19}, "thermal_conductivity": {"method": "Calculated by the harmonic theory of Allen and Feldman, in r²SCAN+rVV10 without spin, by our plane-wave PAW DFT code. That relaxed the cell's atoms again at its volume, to 0.003 eV/Å, and found its force constants by perturbation theory, at 500 eV and Γ. They were interpolated to 4×4×4 wavevectors, with the long-ranged forces of the Born charges. A mode's diffusivity sums its couplings to the others by the heat flux, and we gave that sum's delta function a Gaussian's standard deviation of 1.5 meV, which is four spacings of the lower half of the modes. The modes have Bose–Einstein statistics, and the structure is frozen at every temperature. Anharmonicity, the long free paths of sound waves, any electrons' heat and a film's interfaces are left out.", "known_error": "It usually reads low, and it failed its check on films. For about 55 bulk oxide glasses at room temperature, it gave a median 0.8 of the measured value, and 0.65 to 1.1 for eight in ten. About a quarter of those were measured as diffusivities, which we multiplied by our own heat capacities. For 19 oxide and nitride films the median was 0.8 too, but that range was 0.5 to 1.6, and it predicted the changes between one laboratory's films no better than assuming none. In–Zn and In–Ga–Zn oxides read 0.45 to 0.75, and no oxide of Hf or Zr could be checked. Other temperatures are nearly unchecked, and the cold values can be much lower still, as Si₃N₄'s was at 100 K.", "cautions": ["Some of these results are doubtful; see the notes after them."], "at_300_k_w_per_m_k": 1.27, "along_x_y_and_z_at_300_k_w_per_m_k": [1.26, 1.27, 1.27], "by_temperature_w_per_m_k": {"100 K": 0.521, "150 K": 0.798, "200 K": 1.01, "250 K": 1.16, "300 K": 1.27, "400 K": 1.41, "500 K": 1.49, "600 K": 1.54}, "notes_on_the_results": {"cautions": ["In this cell, halving or doubling the Gaussian changes the value at 100 K by 10%."]}}, "dielectric_response": {"method": "Perturbation theory in r²SCAN+rVV10 by our DFT code, on a shifted 2×2×2 mesh, with the ions' part from the harmonic modes at Γ. One soft mode can dominate that part in a cell.", "known_error": "These weren't themselves checked against measurements. In 356 oxide cells both constants were a median 2% above those of a method in VASP, whose static constant erred by about 25% against measured oxides. That one was 1.6 to 1.8 times too high for five of nine films with much La or Zr, and only 0.4 to 0.6 of the four highest measured constants, those of Nb₂O₅, SrTa₂O₆, LaLuO₃ and a bismuth borate.", "electronic_dielectric_constant": 3.01, "static_dielectric_constant": 8.98, "mean_born_charges_e": {"Al": 2.85, "O": -1.91, "Sc": 3.51, "Si": 3.21}}, "run_times": ["r²SCAN+rVV10 relaxation, perturbation theory with a field and Allen–Feldman sums in our DFT code (99 atoms): 396 s on 16 vCPUs (AMD EPYC)."]}